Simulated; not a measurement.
{"formula": "NiTe", "space_group": "P6_3/mmc", "property": "band gap", "method": {"name": "HSE06, without phonons or spin–orbit coupling", "program": "dft", "known_error": "In our tests HSE06 left no gap in two magnets that are measured to have one of about 1 eV or more."}, "notes": ["The calculation keeps the crystal's symmetry, so it could miss a gap that needs orbitals or charges to order, or atoms to pair.", "The remaining notes are on the crystal's structure and ground state.", "A real form can lie above another if it is made at high pressure or temperature. DFT can also misrank two forms, as r²SCAN puts rutile above anatase, and hcp Co above bcc."], "caution": "The crystal's structure or ground state is in some doubt; see the notes after the results.", "structure": {"cell": {"a": 4.007, "c": 5.32}, "sites": [["Ni", "2a", 0, 0, 0], ["Te", "2c", "1/3", "2/3", 0.25]], "relaxed_in": "r²SCAN", "starting_structure": "a calculated one from the Materials Project"}, "values": {"band_gap_eV": 0.0, "sizes_of_the_largest_moments_within_atomic_spheres_μB": {"Ni": 1.09}}, "ground_state": {"method": "r²SCAN", "program": "dft", "energy_above_hull_meV_per_atom": 46, "band_gap_eV": 0.0, "band_gap_with_spin_orbit_eV": 0.0, "magnetic_order": "antiferromagnetic", "kind_of_order_is_decided_in_this_method": false}, "notes_on_the_results": {"notes": ["The remaining notes are on the crystal's structure and ground state.", "Another structure of this formula, one built by analogy with a form of NiSe, in space group R3m, lies 42 meV per atom below the crystal.", "The magnetic order is undecided, since the lowest states are too close to rank with confidence. DFT often gives a metal weak moments that the real one lacks, so this one's may not be real."]}, "run_times": {"this_property": ["HSE06 single point with band energies, 2 runs (4 atoms, 245 k-points, bands at 5 k-points, spin-polarised): 2.4 to 5.7 min each on 16 vCPUs (AMD EPYC).", "PBEsol+U single point, 3 runs (4 atoms, 48 k-points, spin-polarised): 2 to 6 s each on 4 vCPUs (AMD EPYC), summing to 11 s.", "PBEsol+U search for the lowest filling of the orbitals (4 atoms, 48 k-points, spin-polarised, light settings): 12 s on 4 vCPUs (AMD EPYC).", "Together these used 2.2 vCPU-hours."]}}